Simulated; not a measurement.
{"formula": "KBaMnBr5", "space_group": "C2/c", "property": "orbital make-up of the electronic states", "method": {"name": "r²SCAN+U+rVV10 (U = 1.7 eV on Mn), with Löwdin's projections of the states", "program": "our DFT code", "known_error": "In our tests on eleven compounds of Cr to Ni, VASP's U, which acts on other orbitals than our DFT code's, gave the d states 1 to 9 points more of the valence edge, in one made the lowest empty state another band's, and moved the d states' centre up by up to 0.4 eV and the anion's p down by up to 0.6 in the five where those were compared, while another choice of orbitals often changes a share by 10 to 60% of itself."}, "notes": ["Our DFT code projects the states on free atoms' orbitals, made orthogonal by Löwdin's method, and our own script averages over energy, so counts and shares are approximate.", "A shell's centre is the mean energy of the middle 80% of its filled states, over all its element's atoms, and its marks are the means around their 10% and 90% points. Its count includes its share of the bonds, so a formally empty shell has one too.", "Energies are from the valence-band top, and states are counted down to −12 eV, or −17 for K 3p, Ba 5p and Br 4p. A shell may have gaps between its marks, so its centre is a mean and needn't be a level. Weight in a distant band can pull a mark far out, and the centre too.", "The U lowers the filled states of the shell that it acts on and raises the empty ones, so these figures depend on its size.", "The shares of the highest filled and the lowest empty state are means over any states that are degenerate with them. Those within 0.3 eV can differ, since a flatter band nearby can outweigh that state.", "The empty d shell of Ba is projected on for the shares, and not for the counts.", "The d shell of Ba is wide enough to take in part of the neighbours' states, so its weight in the filled states can be too high.", "These states are calculated without spin–orbit coupling, which would split Ba 5p and Br 4p.", "The remaining notes are on the crystal's structure and ground state.", "In our tests on five chlorides and bromides, the gap in r²SCAN with a U was up to 1.5 eV too narrow.", "r²SCAN+U+rVV10 can choose the wrong magnetic order, or give one to a crystal that really has none."], "caution": "Some of these results are doubtful; see the notes after them.", "structure": {"cell": {"a": 9.589, "b": 13.122, "c": 10.532, "beta": 110.32}, "sites": [["K", "4e", 0, 0.3657, 0.25], ["Ba", "4a", 0, 0, 0], ["Mn", "4e", 0, 0.6825, 0.25], ["Br", "4e", 0, 0.123, 0.25], ["Br", "8f", 0.1499, 0.2051, 0.6534], ["Br", "8f", 0.155, 0.4309, 0.9415]], "relaxed_in": "r²SCAN+U+rVV10 (U = 1.7 eV on Mn)", "starting_structure": "a calculated one from the Alexandria database"}, "values": {"filled_shells": {"K 3p": {"electrons_per_atom": 6.0, "centre_eV": -12.13, "lower_mark_eV": -12.2, "upper_mark_eV": -12.1}, "Ba 5p": {"electrons_per_atom": 6.0, "centre_eV": -11.18, "lower_mark_eV": -11.8, "upper_mark_eV": -10.9}, "Mn 3d": {"electrons_per_atom": 5.2, "centre_eV": -2.75, "lower_mark_eV": -3.4, "upper_mark_eV": -0.5}, "Br 4p": {"electrons_per_atom": 5.7, "centre_eV": -1.18, "lower_mark_eV": -2.5, "upper_mark_eV": -0.3}}, "shares_within_0.3_eV_of_the_valence_band_top_percent": {"Br 4p": 86, "Mn 3d": 11, "Ba 5d": 1, "the rest": 1}, "shares_within_0.3_eV_of_the_conduction_band_bottom_percent": {"Br 4p": 6, "Ba 5d": 5, "the rest": 89}, "shares_of_the_highest_filled_state_percent": {"Br 4p": 85, "Mn 3d": 14, "the rest": 1}, "shares_of_the_lowest_empty_state_percent": {"Ba 5d": 4, "Br 4p": 4, "the rest": 92}, "other_spins_edge_below_the_valence_band_top_eV": 0.18, "other_spins_edge_above_the_conduction_band_bottom_eV": 0.36, "top_and_bottom_have_opposite_spins": false}, "ground_state": {"method": "r²SCAN+U+rVV10", "program": "our DFT code", "energy_above_hull_meV_per_atom": 119, "magnetic_order": "ferromagnetic", "kind_of_order_is_decided_in_this_method": false}, "notes_on_the_results": {"notes": ["The highest energy at which K 3p holds most of the states is −12.06 eV, and the next band begins 0.70 eV above that. The highest energy at which Ba 5p holds most of the states is −10.71 eV, and the next band begins 7.20 eV above that.", "The rest of the states lies in shells that aren't named, such as most elements' outer s, or in no orbital, as between the atoms. At the conduction-band bottom it is so large that the named shells are a poor description. Most metals' empty p shells aren't projected on, so their neighbours' counts and shares take in part of that weight.", "The remaining notes are on the crystal's structure and ground state.", "The magnetic order is undecided, since the lowest states are too close to rank with confidence.", "The gap depends on the order: in r²SCAN+U+rVV10 and on the same k-points, another state, with opposed spins and no net moment, has a gap that is 0.22 eV wider."]}, "run_times": {"this_property": ["Our DFT code, r²SCAN+U+rVV10 single point with density of states, 2 runs (16 atoms, 48 k-points, 384-point k-mesh for the density of states, spin-polarised): 3.1 to 5.4 min each on 16 vCPUs (Intel Xeon).", "Of these, the runs added for the analysis of the shells (methods run: r²SCAN+U+rVV10) used 50 vCPU-minutes.", "Of these, the runs added for the analysis of the band edges (methods run: r²SCAN+U+rVV10) used 87 vCPU-minutes.", "A calculation may also rest on runs that weren't added for it."]}}